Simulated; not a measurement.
{"formula": "Ca2Pt4Ga3Ge", "space_group": "P-4m2", "property": "Bader charges", "method": {"name": "r²SCAN, with Bader's analysis of the density", "program": "our DFT code", "known_error": "In our tests on over 100 crystals, our DFT code's and VASP's mean charges of an element differed by 0.01 e in the median, and by about 0.3 e at most, in perchlorates, where our DFT code's match a calculation with all the electrons."}, "notes": ["Sites are numbered by element in the order of the structure's list, and are given only where an element's atoms differ by 0.05 e or more.", "A Bader charge is not an oxidation state: in a salt it's usually smaller, and in an alloy it also counts how the atoms share the space.", "Our own script averages the atoms' charges, and gives any maximum of the density on a bond between two like atoms of a non-metal or metalloid to those atoms.", "Electrons between the atoms, as in an electride, count as an atom's unless the density has a maximum there.", "The values leave out spin–orbit coupling."], "values": {"mean_charges_e": {"Ca": 1.46, "Pt": -1.19, "Ga": 0.51, "Ge": 0.32}, "charges_of_unlike_sites_e": {"Pt1": -0.91, "Pt2": -0.91, "Pt3": -1.48, "Ga1": 0.59, "Ga2": 0.47}, "mean_basin_volumes_Å3": {"Ca": 13.5, "Pt": 24.9, "Ga": 14.4, "Ge": 16.2}}, "structure": {"cell": {"a": 4.18, "c": 10.642}, "sites": [["Ca", "2g", 0, 0.5, 0.2526], ["Pt", "1a", 0, 0, 0], ["Pt", "1b", 0.5, 0.5, 0], ["Pt", "2g", 0, 0.5, 0.633], ["Ga", "1c", 0.5, 0.5, 0.5], ["Ga", "2g", 0, 0.5, 0.8656], ["Ge", "1d", 0, 0, 0.5]], "relaxed_in": "r²SCAN", "starting_structure": "a calculated one from the Alexandria database"}, "ground_state": {"method": "r²SCAN", "program": "our DFT code", "energy_above_hull_meV_per_atom": 12, "magnetic_order": "none"}, "run_times": {"this_property": ["Our DFT code, r²SCAN single point with Bader charges (10 atoms, 486 k-points): 41 s on 4 vCPUs (AMD EPYC)."]}}